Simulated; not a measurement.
{"formula": "MgHgS2", "space_group": "P3m1", "property": "point defect", "of": {"defect": "La on Hg's site"}, "method": {"name": "r²SCAN supercell at one k-point, searched from several starting structures in PBEsol, corrected for its size, and set against HSE06's band edges", "program": "VASP 6.6.1, with our DFT code for the band edges and the permittivity, and pydefect 0.10.1 for the correction"}, "notes": ["Charges from +1 to −1 were calculated, in a supercell of 48 atoms whose images lie 10.6 Å apart. There, at one mean-value k-point, away from Γ, VASP relaxed eleven defect structures with PBEsol, and then, with r²SCAN, the best at each charge that the defect held. A relaxation stops, often at its first step in the second functional, once it is predicted to gain under 4 meV more in the first or 8 meV in the second, and that gain is counted. One that runs out of steps may have up to 50 meV left. The size correction (after Kumagai and Oba) uses a static permittivity of 10.0 to 12.1 by axis.", "Only the nearest neighbours are listed, so longer bonds may be left out."], "caution": "Some of these results are doubtful; see the notes after them.", "values": {"host_band_gap_eV": 1.73, "stable_charges": [1, 0], "transition_levels": [{"charges": "+1/0", "above_valence_band_eV": 1.71, "below_conduction_band_eV": 0.02, "kind": "shallow donor"}], "formation_energy_with_fermi_level_at_valence_band_top_eV": {"+1": 0.01, "0": 1.72, "-1": 4.11}, "formation_energy_with_fermi_level_in_mid_gap_eV": 0.87, "growth_for_these_energies": {"favours_the_defect": "most", "chemical_potentials_from_elements_at_0_K_eV": {"La": -5.57, "Hg": 0.0}, "in_equilibrium_with": ["the phases into which the crystal would decompose, in its place", "elemental Hg", "solid HgS from the Materials Project", "solid La₂S₃ from the Materials Project"]}}, "structure": {"cell": {"a": 4.108, "c": 6.66}, "sites": [["Mg", "1a", 0, 0, 0], ["Hg", "1b", "1/3", "2/3", 0.4892], ["S", "1a", 0, 0, 0.6309], ["S", "1b", "1/3", "2/3", 0.105]], "relaxed_in": "r²SCAN", "starting_structure": "a calculated one from the Open Quantum Materials Database"}, "ground_state": {"method": "r²SCAN", "program": "our DFT code", "energy_above_hull_meV_per_atom": 40, "magnetic_order": "none"}, "notes_on_the_results": {"notes": ["Aligned by the mean electrostatic potential, HSE06's valence-band top lies 0.37 eV below r²SCAN's, and its conduction-band bottom 0.20 eV above r²SCAN's, whose gap is 1.16 eV with the supercell's settings. These values leave out spin–orbit coupling, which narrows the ground state's gap by 0.03 eV. Unless it is said below, a deep level stays put while those edges move, so its depth changes by that edge's shift.", "The level (+1/0) is shallow: no deeper state of its electron was found by a search that began in PBEsol, and a hydrogen-like model with a calculated band mass of 0.16 free-electron masses binds it by roughly 0.017 eV. No negative state was found to be stable in the gap (though the crossing (+1/−1) lies only 0.33 eV inside the conduction band).", "At a charge of +1, it has 4 S at 2.72 to 2.80 Å, where Hg had 4 S at 2.55 Å, and lies 0.3 Å off the site.", "At a charge of −1 it or the atoms near it can rearrange, but the best such structure that was found misses being stable by 0.67 eV where it comes nearest: it has 4 S at 2.72 to 2.83 Å and 1 Hg at 3.27 Å, where Hg had 4 S at 2.55 Å, and lies 0.3 Å off the site, and one S atom has moved 1.9 Å off its site.", "These energies put the crystal 40 meV per atom above its competing phases of other formulas, so it is taken as level with them, which narrows the chemical potentials' range or fixes them.", "Where La has a partly filled d or f shell, its levels are less sure, since r²SCAN misplaces such a shell. At a charge of −1 the extra electrons spread widely from each of the search's usual starting structures that settled in PBEsol, whose conduction band lies too low. So four distorted starting structures were relaxed again at a k-point where that band lies 0.64 eV higher. The lowest structure that kept those electrons localised was relaxed in r²SCAN at the usual k-point, and kept them there too.", "The remaining notes are on the crystal's structure and ground state.", "Another structure of this formula, one from Alexandria in space group Pna2_1, lies 5 meV per atom below the crystal.", "Without spin–orbit coupling, a narrow gap in r²SCAN of a compound of Sb, Te, Hg or Tl can be too wide as well as too narrow."], "on_the_method": {"known_error": "Twenty donors' levels were 0.15 eV from measured ones on average, but the seven deeper than 0.1 eV were 0.4 off and the worst 1.4; formation energies were 0.5 eV off for Schottky and Frenkel pairs, nearly all in halides, and a like calculation of neutral oxygen vacancies was 0.8 eV off."}}, "run_times": {"this_property": ["Our DFT code, r²SCAN single point (4 atoms, 144 k-points): 5 s on 4 vCPUs (Intel Xeon).", "Our DFT code, HSE06 single point (4 atoms, 196 k-points): 22 s on 16 vCPUs (Intel Xeon).", "Our DFT code, r²SCAN single point with band energies (4 atoms, 240 k-points, bands at 4 k-points): 5 s on 4 vCPUs (Intel Xeon).", "Our DFT code, r²SCAN DFPT Γ-point phonons, permittivity and Born charges with their ground state (4 atoms, 288 k-points, 1,125-point k-mesh for the density and further k-points of its own for the field's response): 25 s on 16 vCPUs (AMD EPYC).", "pydefect, finite-size charge corrections, 11 runs: 2 s each on 4 vCPUs, summing to 22 s.", "Its runs, timed or not, include those on the perfect crystal, and any on an element, but not those behind its hull of competing phases."]}}